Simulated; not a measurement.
{"formula": "Cr2AlC", "space_group": "R3m", "property": "thermal expansion", "method": {"name": "the quasi-harmonic approximation to first order (Grüneisen's relation), by finite displacements in r²SCAN", "program": "The DFT code for the forces and stresses, with our own scripts for the phonons and their sums", "known_error": "In our test of r²SCAN on 24 metals, mostly elements, the mean coefficient near 300 K was typically 10% from the measured one, and nine in ten were within 27%, while along an axis r²SCAN and PBEsol differed by up to 7 × 10⁻⁶/K in seven metals, and by 17 in a layered one."}, "notes": ["The phonons are frozen waves at 2 special wavevectors, in supercells of up to 16 atoms, with the crystal pulled and pushed by up to 0.8%.", "The modes and the stiffness are kept as at 0 K, so above 300 K a real crystal's coefficient usually rises further than these do.", "The full quasi-harmonic approximation, which lets the crystal soften as it swells and here, as a simplification, takes each frequency as a straight line in the strain, is no surer than the first order.", "In our test, a finer set of wavevectors typically moved the Grüneisen parameter of a group of modes by under 0.1, but by up to 0.4, and its mean frequency by up to 6%.", "The listed modes are at the volume of 0 K, and their Grüneisen parameters are for pressure from all sides. A single mode's is less sure than a group's, above all at a low frequency.", "In a metal the axes are much less sure than their mean.", "Left out are defects, melting and other changes of phase, and any anharmonicity beyond the modes' shift with strain.", "The spins are held in their order of 0 K at every temperature, so the change of volume as that order is lost, as in Invar, is left out too, as is their heat capacity.", "Heat's excitation of an ion's low-lying d or f levels isn't calculated, so where such levels are unequally filled the axes can be far off.", "In our test of r²SCAN on magnetic metals, the mean coefficient was 1% too high for Fe, 18% too high for Co, 19% too low for Ni (against values from memory), and 2.4 times the measured one for Cr, which is near its Néel point.", "A mean coefficient is over the directions, and at one temperature unless a range is named. The bulk moduli are Reuss's bound. Those at 0 and 300 K are the static lattice's at those temperatures' volumes, so they have only the softening that comes from swelling. The modes are grouped by frequency, and their Grüneisen parameters are weighted by heat capacity. Those, the thermal pressures and any compliances are at the volume of 0 K with zero-point motion, and the mean coefficient is the thermal pressure over three times the modulus there.", "Wavevectors q are in the reciprocal axes of the conventional cell.", "The remaining notes are on the crystal's structure and ground state.", "r²SCAN puts the magnetic metals Cr, Fe and Co too low in energy beside many of their compounds, so one that has been made can seem unstable, most of all where that element is among its competing phases.", "r²SCAN can give a metal moments that are too large, or that the real one lacks, and can choose the wrong order."], "caution": "The crystal's structure or ground state is in some doubt; see the notes after the results.", "values": {"mean_linear_expansion_at_300_K_1e-6_per_K": 9.5, "expansion_by_axis_at_300_K_1e-6_per_K": {"a": 9.5, "b": 9.5, "c": 9.4}, "thermal_pressure_by_axis_at_300_K_MPa_per_K": {"a": 4.4, "b": 4.4, "c": 4.5}, "compliances_at_0_K_per_TPa": {"S11 + S12": 2.82, "S13": -0.65, "S33": 3.34}, "mean_linear_expansion_by_temperature_1e-6_per_K": {"100 K": 3.4, "200 K": 7.5, "300 K": 9.5, "400 K": 10.4, "500 K": 11.0, "700 K": 11.5, "1000 K": 11.9, "1300 K": 12.1}, "mean_linear_expansion_from_300_to_1000_K_1e-6_per_K": 11.2, "fully_quasi_harmonic_expansion_at_300_K_1e-6_per_K": 9.9, "electrons_part_of_expansion_1e-6_per_K": 0.1, "mean_gruneisen_parameter_at_300_K": 1.54, "mean_frequency_by_third_of_the_modes_cm-1": {"lowest": 204, "middle": 296, "highest": 554}, "gruneisen_parameter_by_third_of_the_modes": {"lowest": 1.7, "middle": 1.5, "highest": 1.5}, "part_of_mean_expansion_by_third_of_the_modes_1e-6_per_K": {"lowest": 4.0, "middle": 3.3, "highest": 2.2}, "thermal_pressure_at_300_K_MPa_per_K": 4.5, "zero_point_swelling_percent_of_volume": 0.88, "volume_at_300_K_Å3_per_atom": 11.4, "density_at_300_K_g_per_cm3": 5.21, "static_bulk_modulus_GPa": 163, "bulk_modulus_at_0_K_GPa": 157, "bulk_modulus_at_300_K_GPa": 154, "heat_capacity_at_constant_pressure_at_300_K_J_per_K_mol_atoms": 20.1, "specific_heat_at_300_K_J_per_g_K": 0.561, "electrons_part_of_heat_capacity_J_per_K_mol_atoms": 0.3, "calculated_wavevectors": [{"at": "q = (0, 1/4, 1/2)", "percent_of_zone": 50.0, "modes_as_cm-1_and_gruneisen_parameter": [[145, 1.4], [146, 1.3], [204, 2.02], [216, 1.84], [238, 1.62], [247, 1.55], [279, 1.58], [337, 1.99], [346, 1.25], [579, 1.67], [617, 1.63], [664, 0.91]]}, {"at": "q = (1/4, 1/4, 0)", "percent_of_zone": 50.0, "modes_as_cm-1_and_gruneisen_parameter": [[222, 1.51], [226, 1.93], [236, 1.75], [264, 1.67], [275, 0.84], [300, 1.16], [325, 1.76], [338, 1.51], [358, 1.36], [564, 2.16], [632, 1.27], [672, 1.44]]}]}, "measured": ["Measured on Cr2AlC (MAX phase, P63/mmc): bulk modulus 165 GPa.", "Measured on Cr2AlC (P63/mmc): bulk modulus 166 GPa (compression in a diamond-anvil cell).", "Measured on Cr2AlC (P63/mmc): density 5.24 g/cm³ (theoretical (X-ray) density).", "Measured on Cr2AlC (211 MAX phase, P63/mmc): density 5.24 g/cm³.", "Measured on Cr2AlC (P63/mmc): density 5.24 g/cm³ (theoretical density from lattice parameters).", "Measured on Cr2AlC (P63/mmc): heat capacity 84 J/(mol K) (ceramic, 298 K).", "Measured on Cr2AlC (211 MAX phase, P63/mmc): linear thermal expansion coefficient 13.3 10⁻⁶/K (polycrystal, dilatometry).", "Measured on Cr2AlC (P63/mmc): linear thermal expansion coefficient 12.8 10⁻⁶/K (powder, in the basal plane, 298 to 1073 K, high-temperature X-ray diffraction).", "Measured on Cr2AlC (211 MAX phase, P63/mmc): linear thermal expansion coefficient 11.7 10⁻⁶/K (along c, high-temperature diffraction).", "Measured on Cr2AlC (211 MAX phase, P63/mmc): linear thermal expansion coefficient 13 10⁻⁶/K (polycrystal, dilatometry).", "Measured on Cr2AlC (P63/mmc): linear thermal expansion coefficient 12 10⁻⁶/K (along c, 298 to 1073 K, high-temperature XRD)."], "structure": {"cell": {"a": 2.847, "c": 19.235}, "sites": [["Cr", "3a", 0, 0, 0], ["Cr", "3a", 0, 0, 0.2192], ["Al", "3a", 0, 0, 0.4424], ["C", "3a", 0, 0, 0.6099]], "relaxed_in": "r²SCAN", "starting_structure": "a calculated one from the Alexandria database"}, "ground_state": {"method": "r²SCAN", "program": "dft", "energy_above_hull_meV_per_atom": 18, "magnetic_order": "antiferromagnetic"}, "notes_on_the_results": {"notes": ["The wavevectors were chosen by the learned potential PET-OMat, which gives 8.7 × 10⁻⁶/K for the mean coefficient at 300 K, on a structure that the potential relaxed and DFT didn't. In our tests such a set typically missed a denser one's mean coefficient by 1%, and one time in ten by 4%, and an axis by three times as much.", "No mode at these wavevectors has a negative Grüneisen parameter.", "In DFT the crystal has no imaginary mode at the wavevectors that were calculated for these numbers, near the volume that zero-point motion gives it. The electrons are smeared by 0.25 eV, which can hide an instability that comes from states near the Fermi level. The crystal is stable throughout the zone in the learned potential PET-OMat, on a structure that the potential relaxed and DFT didn't.", "A separate calculation of its harmonic spectrum, by frozen waves, found no imaginary mode at its own wavevectors.", "The remaining notes are on the crystal's structure and ground state.", "The crystal lies 18 meV per atom above another structure of this formula, one from the Materials Project in space group P6_3/mmc.", "In its magnetic order, a distortion strains the crystal by up to 0.8% and shifts atoms by up to 0.03 Å, which is averaged out in the structure that is given."]}, "run_times": {"this_property": ["The learned potential PET-OMat, relaxation, and quasi-harmonic phonons in supercells (4-atom unit cell): 29 s on 4 vCPUs (Intel Xeon).", "r²SCAN single point, 82 runs (spin-polarised): from 19 s (8 atoms, 1,512 k-points) to 42 s (16 atoms, 162 k-points) on 16 vCPUs (AMD EPYC), summing to 41 min.", "Together these used 11 vCPU-hours."]}}